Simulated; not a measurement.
{"formula": "Sc2TiVO6", "space_group": "R3", "property": "refractive index and optical absorption", "method": {"name": "r²SCAN+U by independent particles, moved to HSE06's gap, without excitons, local fields, phonons or spin–orbit coupling", "program": "dft", "known_error": "We have no test on magnets, and in our tests on 54 other crystals with direct gaps over 1.2 eV, it missed the refractive index measured below the gap by 3% on average."}, "notes": ["In a magnet one shift for all transitions is crude, and those within an ion's own shell, which colour many such crystals, are missing.", "HSE06 can hold up moments and open a false gap in a compound that is really a metal, as many with one d electron or a mixed valence are.", "The onsets share the error of HSE06's gap. In our tests on seven magnetic oxides of Ti or V, HSE06's gap was 0.9 to 2.2 eV wider than the measured one.", "The remaining notes are on the crystal's structure and ground state.", "In our tests on oxides, the gap in r²SCAN with a U missed measured ones by 0.5 eV on average, and was about as often too wide as too narrow.", "r²SCAN+U can choose the wrong magnetic order, or give one to a crystal that really has none."], "caution": "Some of these results are doubtful; see the notes after them.", "structure": {"cell": {"a": 5.223, "c": 14.041}, "sites": [["Sc", "3a", 0, 0, 0], ["Sc", "3a", 0, 0, 0.4963], ["Ti", "3a", 0, 0, 0.2061], ["V", "3a", 0, 0, 0.7032], ["O", "9b", 0.0361, 0.3413, 0.2702], ["O", "9b", 0.0448, 0.6725, 0.7746]], "relaxed_in": "r²SCAN+U (U = 1.4 eV on Ti and 1 eV on V)", "starting_structure": "a calculated one from the Alexandria database"}, "values": {"refractive_index_at_long_wavelengths": 2.41, "electronic_permittivity": 5.82, "refractive_index_at_589_nm": 3.6, "refractive_index_at_589_nm_by_polarisation": {"across c": 3.61, "along c": 3.59}, "birefringence_at_long_wavelengths": 0.042, "birefringence_at_589_nm": 0.384, "abbe_number": null, "onset_of_direct_absorption_at_1_per_μm_eV": 1.99, "onset_above_band_gap_eV": 0.07, "onset_of_direct_absorption_at_10_per_μm_eV": 2.05, "direct_absorption_at_589_nm_per_μm": 21, "efficiency_of_an_ideal_solar_cell_0.5_μm_thick_by_direct_absorption_percent": 17.2}, "ground_state": {"method": "r²SCAN+U", "program": "dft", "energy_above_hull_meV_per_atom": 31, "magnetic_order": "antiferromagnetic"}, "notes_on_the_results": {"notes": ["Every transition is moved up by 0.74 eV, which makes the least direct gap 1.99 eV, as in HSE06. The band gap in HSE06 is 1.92 eV, and without phonons nothing is absorbed between the two.", "The transition across r²SCAN+U's least direct gap is weak: its Kane energy 2|p|²/m is 0.05 eV, as a mean over polarisations (0.08 across c and 0.00 along c). No transition at that point up to 3.0 eV higher has a mean Kane energy of 1 eV. But absorption is strong just above that gap, so the transition across the least direct gap doesn't describe the edge.", "The polarisations' onsets lie close together: their spread, from where one reaches 1 per μm to where all do, is 0.02 eV.", "Up to 9 eV, the mean ε₂, smoothed by 0.1 eV, has peaks of 9.0 at 2.3 eV, 2.0 at 4.1 eV and 3.7 at 5.5 eV.", "Light of 589 nm lies above the direct gap, so the index there is the real part of a complex one, which we haven't tested and which can change fast with the wavelength. The mean index doesn't rise from 656 nm to 486, where it is 3.01 and 1.06, so it has no Abbe number.", "Sunlight (AM1.5G) offers 16.3 mA/cm² above the band gap of 1.92 eV, of which a film 500 nm thick on a mirror, with no reflection at its front, absorbs 11.6 by direct transitions. With only the radiative loss of a perfect absorber with that gap, a film's efficiency would be 17.2%.", "The order of its spins splits polarisations that the given structure makes alike, so the spread of the onsets is unsure, and the birefringence may owe something to that order."]}, "run_times": {"this_property": ["HSE06 single point with band energies (20 atoms, 32 k-points, bands at 4 k-points, spin-polarised): 70 s on 16 vCPUs (AMD EPYC).", "r²SCAN+U single point with independent-particle optics (20 atoms, 216 k-points, 175 bands, k·p interpolation between the k-points, spin-polarised): 3.7 min on 16 vCPUs (AMD EPYC).", "r²SCAN+U single point with independent-particle optics (20 atoms, 216 k-points, 1 k-point for the optics, 65 empty bands, spin-polarised): 2.4 min on 16 vCPUs (AMD EPYC).", "Together these used 1.9 vCPU-hours."]}}